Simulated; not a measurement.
{"formula": "Au8Ga2Sn", "space_group": "C2/m", "property": "optical response and colour of a metal", "method": {"name": "r²SCAN", "program": "dft", "known_error": "In our tests on 21 metals, its reflectance near 633 nm missed the measured one by 4 percentage points in the median, but by 19 to 28 in copper, TiN and AuAl₂, and in an earlier test by 38 in VN."}, "notes": ["The spectrum is that of independent particles, without local fields or spin–orbit coupling. The free electrons' damping isn't calculated, but taken as 0.1 eV. The transitions between bands are smeared by 0.1 eV, and their lifetimes, which would smooth peaks and dips, are left out.", "A reflectance is a flat surface's at normal incidence, and the colour is that of its mirror reflection in daylight. They and ε are means over polarisations. The film is free-standing and has that mean ε, and the sunlight is AM1.5G. The sphere is far smaller than the wavelength, and a value for a range is a mean over photon energy.", "r²SCAN puts the filled d bands of Au too high, so any transitions from them begin too low, in a true metal by some tenths of an eV.", "The lowest plasmon is taken as the first energy at which ε₁ rises through zero with an ε₂ under 2, or under 5 if that zero is sharp."], "values": {"unscreened_plasma_energy_of_free_electrons_eV": 5.96, "least_unscreened_plasma_energy_over_polarisations_eV": 5.67, "polarisation_of_plasmon_and_onset": "none, as they are those of the mean ε", "lowest_plasmon_eV": null, "interband_onset_eV": null, "reflectance_percent": {"450 nm": 67, "550 nm": 71, "633 nm": 73, "650 nm": 73}, "permittivity_at_633_nm": {"ε1": -16, "ε2": 18}, "interband_ε2": {"0.5 eV": 106, "0.75 eV": 72, "1 eV": 54, "1.25 eV": 40, "1.5 eV": 27, "2 eV": 17, "3 eV": 8.3, "5 eV": 5.1}, "plasmonic_quality_−ε1/ε2_at_633_nm": 0.93, "colour_CIELAB": {"L*": 87, "a*": 0, "b*": 4, "C*": 4}, "sunlight_absorbed_by_an_opaque_piece_percent": 25, "daylight_through_a_10_nm_film_percent": 24, "width_of_hyperbolic_range_eV": 0.0, "absorption_of_a_small_sphere_in_water_um2_per_um3": {"400 to 700 nm": 17, "700 to 1350 nm": 2.8}, "mean_interband_ε2_from_800_to_2500_nm": 56}, "structure": {"cell": {"a": 8.47, "b": 10.819, "c": 4.828, "beta": 110.51}, "sites": [["Au", "4g", 0, 0.2608, 0], ["Au", "4i", 0.3407, 0, 0.0586], ["Au", "8j", 0.1805, 0.1356, 0.5444], ["Ga", "4h", 0, 0.3584, 0.5], ["Sn", "2a", 0, 0, 0]], "relaxed_in": "r²SCAN", "starting_structure": "a calculated one from the Alexandria database"}, "ground_state": {"method": "r²SCAN", "program": "dft", "energy_above_hull_meV_per_atom": 56, "magnetic_order": "none"}, "notes_on_the_results": {"notes": ["The free electrons' plasma energy is 5.96 eV (6.1 nearly perpendicular to the bc plane, 6.1 along b and 5.7 at 3° from c). The mean ε₁ first rises through zero at 10.39 eV, but with an ε₂ of 2.1 that is too damped to count as a plasmon. With such a loss a zero counts only if its width is under a fifth of its energy, and this one's width is more than that energy. The mean ε has no plasmon up to 22 eV.", "The mean ε₂ of the transitions between bands is already over 1 at 0.3 eV, the lowest energy that is looked at, so no onset is given.", "At 633 nm, by axis, ε is −22 + 17i at 5° from a, −15 + 16i nearly perpendicular to the ab plane and −12 + 19i along b. Depending on the polarisation, the reflectance runs from 67 to 79%, a contrast of 11 points by the unrounded values.", "The absorption of a small sphere of it in water has no strong, clear peak between 0.5 and 5 eV, but rises to 90 μm² per μm³ by 5 eV. The sphere's plasmon needs ε₁ near −3.5 and a small ε₂."]}, "run_times": {"this_property": ["r²SCAN single point with independent-particle optics (11 atoms, 324 k-points, 159 bands, k·p interpolation between the k-points): 1.8 min on 16 vCPUs (Intel Xeon)."]}}